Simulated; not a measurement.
{"formula": "As4Se3", "space_group": "R-3m", "property": "Seebeck coefficient against doping and temperature", "of": {"carriers": "electrons"}, "method": {"name": "Boltzmann equation at a constant relaxation time, on r²SCAN's bands with spin–orbit coupling and without rVV10", "program": "The DFT code and BoltzTraP2 26.3.1", "known_error": "In our tests on six undoped semimetals at 300 K, it had the wrong sign in four, and missed the measured coefficients by 9 to 177 μV/K. In later tests with the DFT code on ScAs and WSi₂, whose bands overlap by over 1 eV, it had the right signs, and missed their small coefficients by up to 7 μV/K. In our tests on 18 doped crystals with gaps under 1 eV in r²SCAN, it missed 76 measured coefficients by 24 μV/K in the median, and nine in ten by under 100."}, "notes": ["BoltzTraP2 interpolated the bands from 662 k-points that symmetry leaves distinct, and misses further points near the edges by about 3 meV.", "Each mass is that of one parabolic band with as many electrons and the same conductivity or Seebeck coefficient. Those are of the electrons alone, and count the undoped crystal's own among them.", "The values without an axis are for grains of all orientations side by side.", "While one sign of carrier conducts, the coefficient depends on how the relaxation time changes with energy, and not on its length. The second set of values has scattering in proportion to the density of states, which in doped crystals missed measurements by more, nearly always falling short, and sometimes had the wrong sign.", "The highest power factor is sought among the dopings of 10¹⁷ to 10²¹ per cm³ that give the coefficient the carriers' own sign, and leave the Fermi level within 0.5 eV of the gap.", "Doping only moves the Fermi level in the static crystal's bands, which is crude at 10²¹ per cm³. Phonon drag and polarons are left out, and whether the crystal can be so doped or so heated isn't calculated."], "caution": "Some of these results are doubtful; see the notes after them.", "structure": {"cell": {"a": 3.752, "c": 39.502}, "sites": [["As", "6c", 0, 0, 0.1501], ["As", "6c", 0, 0, 0.2891], ["Se", "3a", 0, 0, 0], ["Se", "6c", 0, 0, 0.4146]], "relaxed_in": "r²SCAN+rVV10", "starting_structure": "a calculated one from the Alexandria database"}, "values": {"net_doping_per_cm3": [1e+18, 1e+19, 1e+20, 1e+21], "seebeck_coefficient_microvolt_per_K": {"300 K": [-17, -208, -150, -38], "600 K": [-28, -62, -186, -76], "900 K": [-49, -60, -142, -107]}, "seebeck_coefficient_with_scattering_by_density_of_states_microvolt_per_K": {"300 K": [106, 17, -72, -8], "600 K": [66, 60, -36, -28], "900 K": [51, 48, 14, -39]}, "seebeck_coefficient_by_axis_microvolt_per_K": {"a": {"300 K": [-47, -226, -151, -38], "600 K": [-33, -68, -189, -76], "900 K": [-49, -60, -143, -106]}, "c": {"300 K": [39, -162, -149, -39], "600 K": [-17, -46, -178, -78], "900 K": [-50, -60, -138, -109]}}, "conductivity_over_relaxation_time_1e18_per_ohm_m_s": {"300 K": [1.4, 2.0, 14, 97], "600 K": [7.0, 7.0, 13, 91], "900 K": [14, 14, 17, 82]}, "conductivity_over_relaxation_time_by_axis_1e18_per_ohm_m_s": {"a": {"300 K": [1.4, 2.2, 15, 110], "600 K": [7.5, 7.6, 15, 100], "900 K": [16, 16, 19, 92]}, "c": {"300 K": [1.5, 1.7, 10, 74], "600 K": [5.9, 5.9, 10, 69], "900 K": [11, 11, 13, 62]}}, "undoped_seebeck_coefficient_microvolt_per_K": {"300 K": 15, "600 K": -24, "900 K": -48}, "undoped_seebeck_coefficient_with_scattering_by_density_of_states_microvolt_per_K": {"300 K": 109, "600 K": 66, "900 K": 51}, "undoped_seebeck_coefficient_by_axis_microvolt_per_K": {"a": {"300 K": -11, "600 K": -29, "900 K": -47}, "c": {"300 K": 64, "600 K": -13, "900 K": -48}}, "undoped_conductivity_over_relaxation_time_1e18_per_ohm_m_s": {"300 K": 1.5, "600 K": 7.0, "900 K": 14}, "undoped_conductivity_over_relaxation_time_by_axis_1e18_per_ohm_m_s": {"a": {"300 K": 1.4, "600 K": 7.5, "900 K": 16}, "c": {"300 K": 1.5, "600 K": 5.9, "900 K": 11}}, "undoped_carriers_of_each_sign_per_cm3": {"300 K": 3.4e+18, "600 K": 2.4e+19, "900 K": 6.4e+19}, "fermi_level_above_the_conduction_band_bottom_eV": {"300 K": [-0.04, -0.02, 0.06, 0.24], "600 K": [-0.07, -0.06, 0.02, 0.23], "900 K": [-0.09, -0.08, -0.02, 0.2]}, "conductivity_mass_in_electron_masses": {"300 K": [0.18, 0.18, 0.21, 0.29], "600 K": [0.23, 0.23, 0.24, 0.31], "900 K": [0.27, 0.27, 0.28, 0.35]}, "seebeck_mass_in_electron_masses": {"300 K": [1.1, 1.2, 1.3, 1.3], "600 K": [1.3, 1.3, 1.4, 1.3], "900 K": [1.3, 1.3, 1.4, 1.3]}, "highest_power_factor_over_relaxation_time_1e10_W_per_m_K2_s": {"300 K": 31, "600 K": 70, "900 K": 100}, "doping_at_that_power_factor_per_cm3": {"300 K": 1e+20, "600 K": 3e+20, "900 K": 6e+20}, "seebeck_coefficient_at_that_power_factor_microvolt_per_K": {"300 K": -130, "600 K": -138, "900 K": -135}, "gap_of_these_bands_eV": 0.06}, "ground_state": {"method": "r²SCAN+rVV10", "program": "dft", "energy_above_hull_meV_per_atom": 34, "magnetic_order": "none"}, "notes_on_the_results": {"notes": ["The undoped crystal's own electrons and holes change the coefficient by 10 μV/K or more up to 10¹⁹ per cm³ at 300 K, up to 10²⁰ at 600 K and up to 10²⁰ at 900 K, and the second set's often at heavier doping and lower temperature too. Those values hang on the gap, and on giving electrons and holes the same relaxation time. r²SCAN usually makes a gap too narrow. HSE06 gives these bands a gap of 0.14 eV.", "The bands have a gap of 0.06 eV, against a gap or overlap of under 0.05 eV without spin–orbit coupling. A narrow gap or an overlap can change much with the method, and these results with it.", "Within 0.3 eV of their bottom, the conduction bands have minima at a point near k = (0, 0.06, 0.5) (6 valleys), at a point near k = (0, 0.33, 1.22) (6 valleys, 0.04 eV higher), at the zone-boundary point k = (0, 0.5, 1) (3 valleys, 0.07 eV higher) and at a point near k = (0, 0.02, 1.48) (one valley, 0.27 eV higher). Here k is in the reciprocal axes of the conventional cell. Valleys with a barrier of under 15 meV between them count as one.", "If the real crystal has a gap, even HSE06 may leave it too narrow or closed, since the structure was relaxed without one, which can move the bonds that set it.", "The undoped values hang on the gap, and the coefficient above all on the assumption that electrons and holes have the same relaxation time. At 600 and 900 K the two sets disagree even in its sign, so the bands alone don't settle it.", "The remaining notes are on the crystal's structure and ground state.", "Another structure of this formula, one from the Materials Project in space group Pnma, made of separate As₄Se₃ molecules, lies 14 meV per atom below the crystal.", "The ground state's bands, in r²SCAN+rVV10, touch or overlap only slightly, and that functional can close a real gap."]}, "run_times": {"this_property": ["r²SCAN single point, 2 runs (7 atoms): 4 s (100 k-points) and 7 s (256 k-points) on 4 vCPUs (AMD EPYC).", "r²SCAN single point with band energies, 5 runs (7 atoms, 128 k-points): from 8 s (bands at 22 k-points) to 15 s (bands at 89 k-points) on 4 vCPUs (AMD EPYC), summing to 55 s.", "r²SCAN single point with band energies (7 atoms, 128 k-points, bands at 528 k-points): 10 s on 16 vCPUs (AMD EPYC).", "r²SCAN+SOC single point with band energies, 4 runs (7 atoms, 128 k-points): from 9 s (bands at 30 k-points) to 37 s (bands at 267 k-points) on 16 vCPUs (AMD EPYC), summing to 1.7 min.", "BoltzTraP2, band interpolation and Boltzmann transport (7 atoms, 7 bands, 662 irreducible k-points): 16 s on 4 vCPUs (Intel Xeon).", "BoltzTraP2, band interpolation and search for valleys (7 atoms, 7 bands, 662 irreducible k-points): 17 s on 4 vCPUs (Intel Xeon).", "Together these used 36 vCPU-minutes."]}}